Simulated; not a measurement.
{"material": "amorphous SiO₂/largely crystalline HfO₂ with an oxide layer of Mg, at 10.9×10¹⁴ cations/cm²", "family": "thinner and thicker dipole layers between amorphous silica and largely crystalline hafnia", "design": {"dopant": "Mg", "codopant": null, "share": 50, "cations": 12}, "added_cations_1e14_per_cm2": {"Mg": 10.88}, "method": "Learned potentials made this structure. NEP89 quenched the two films, and PET-MAD relaxed them, and then, with every mass set to 25 u, melted the middle of the stack at 5000 K, held it at 3200 K for 4.5 ps, cooled it to 1400 K in 9 ps and then to 100 K, and relaxed it. r²SCAN at 500 eV (PAW, Γ point, dipole correction) then relaxed it for up to 12 steps, towards 0.12 eV/Å. Atoms tagged 0 stayed where the potentials put them, and those tagged 2 moved as one body. The undoped stacks' and crystalline oxides' values were calculated beforehand in the DFT code, with the same PAW files. A threshold shift is the vacuum step of a blank, which is the same stack with a layer of HfO₂, less this stack's. The blank's layer has as many cations as this one. What HSE06 adds to the blank is taken from a blank with eight. No cell was tested for whether bonds still join the silica to the hafnia.", "check_against_measurements": "At this dose the method failed its check. With La, Al and Y, mean shifts from the blank were 0.37 V off, where predicting no shift gives 0.29, though the three came out in the measured order. From the stack with no layer, which wasn't the check's zero, they were 0.20 V off. The measured values were interpolated or scaled from other doses, and the other elements and quantities are unchecked at this one. Measured with Mg alone, in other stacks: −0.2 V (Ritzenthaler et al., ICICDT 2015) and −0.5 V (Sato et al., VLSI Symposium 2008), both at unknown doses.", "limits": "There is no silicon channel, gate metal or fixed charge, and the layer was put at the interface by hand. The potentials have no explicit long-range electrostatics. PET-MAD's energies favour large dipoles more than r²SCAN's do, so it probably exaggerates differences between layers. The slab's free faces can set its gap. The melt's height is fixed by an assumed volume for each oxide, which the added thickness mostly repeats.", "note": "This is one small glass. Its step scatters from glass to glass by 0.6 to 1.2 V, depending on the layer, so only the mean of many is a prediction. A state's shares are as the DFT code divides it among the atoms, and another division would give other shares.", "zero_of_the_shifts": "The blank only adds HfO₂ to HfO₂, which should shift nothing, yet its vacuum step lies 0.41 ± 0.05 V from that of the stack with no layer, for an unknown cause. So the zero of these shifts is unsure by about that much, and those from the blank were mostly more negative than the measured ones.", "threshold_shift_of_all_cells_V": {"mean": -0.498, "standard_error": 0.091, "cells": 128, "mean_from_the_stack_with_no_layer": -0.088}, "r2SCAN": {"vacuum_step_hafnia_less_silica_eV": -1.038, "slab_gap_eV": 4.262, "highest_filled_state_shares": {"O": 0.95, "Si": 0.03, "Hf": 0.0, "Mg": 0.02}, "lowest_empty_state_shares": {"O": 0.4, "Si": 0.0, "Hf": 0.59, "Mg": 0.01}, "threshold_shift_V": -0.031, "largest_force_left_eV_per_angstrom": 0.498, "dopants": {"Mg": {"effective_coordination_number": 4.31, "oxygen_bond_angstrom": 2.032, "share_of_its_oxygens_on_Si": 0.51, "share_of_its_oxygens_on_Hf": 0.73}}, "Si_O_Si_bridges": 37, "oxygens_on_one_Si": 22, "O_O_bonds": 0}, "HSE06_on_that_structure": {"vacuum_step_hafnia_less_silica_eV": -1.169, "slab_gap_eV": 5.318}, "structure_from_the_learned_potentials": {"cell_angstrom": [10.5, 10.5, 29.0], "elements": "O O Si O Si O Si O O O O Si O Si O O Si O O O O O O Si O O O O Si O O O Si Si Si O O Si O O Si O Si O O Si Si O O Si O Si Si O Si Si O O O O O O O O O O O Si O O Si Si O O Hf Hf O O O Hf Hf O O O O Hf Hf O Hf O Hf Hf O O O O O O O Hf Hf O O O O O O O O O Hf Hf O O O Hf Hf O O Hf O Hf O O O O Hf O Hf Hf O Hf Hf O O O O O Hf O Hf O O O Mg O Mg O O Mg O Mg O O Mg Mg O Mg Mg Mg O O Mg Mg O O O Mg", "tags": "000011001110110101010000001100001000010110110011101011110100011001001010111221221112122122212111212211112111122112121222212221112221122212121221111111111111111111111111", "positions_angstrom": [[2.664, 7.051, 7.63], [5.564, 3.476, 8.102], [6.219, 0.589, 7.132], [2.446, 10.055, 9.042], [2.25, 6.116, 14.652], [0.804, 1.322, 12.671], [6.163, 3.412, 6.601], [1.375, 8.033, 5.597], [5.514, 7.924, 15.294], [6.806, 6.754, 10.259], [7.39, 8.047, 13.258], [8.824, 4.387, 7.419], [4.835, 7.073, 12.219], [5.67, 2.763, 11.502], [7.292, 1.156, 8.244], [2.111, 3.68, 12.551], [5.41, 6.345, 6.108], [4.11, 7.268, 9.904], [6.736, 7.254, 5.798], [0.328, 10.358, 10.323], [0.376, 8.959, 7.849], [8.032, 5.595, 8.099], [9.531, 3.603, 8.659], [0.558, 3.048, 8.681], [3.46, 4.846, 8.68], [6.916, 9.828, 6.397], [1.877, 7.249, 13.48], [5.801, 10.287, 13.182], [0.179, 8.973, 6.25], [4.008, 6.889, 5.414], [3.392, 2.081, 8.702], [5.607, 4.732, 5.784], [0.882, 3.982, 11.572], [7.649, 8.38, 6.589], [3.836, 6.4, 8.557], [9.908, 4.815, 6.278], [5.872, 1.86, 6.134], [10.397, 0.211, 11.882], [5.21, 6.528, 7.706], [1.184, 7.977, 10.387], [8.58, 6.958, 13.503], [7.77, 8.082, 8.199], [5.491, 7.515, 10.834], [9.472, 6.876, 9.696], [9.162, 8.438, 5.951], [3.307, 0.58, 8.079], [7.978, 6.813, 9.121], [0.26, 9.439, 12.874], [0.937, 5.511, 10.965], [0.934, 4.253, 6.173], [10.071, 3.761, 12.523], [4.21, 3.451, 8.965], [4.96, 10.233, 11.8], [4.87, 10.499, 16.047], [1.039, 9.316, 9.325], [8.954, 0.644, 15.384], [0.987, 2.714, 5.551], [4.664, 3.58, 10.514], [1.383, 4.032, 7.702], [1.86, 5.415, 5.54], [4.829, 0.07, 7.828], [0.968, 3.024, 10.229], [3.435, 9.772, 12.025], [2.594, 0.757, 6.624], [7.766, 3.491, 6.62], [7.258, 2.915, 11.166], [0.278, 0.039, 5.744], [2.464, 6.873, 6.01], [5.508, 3.302, 12.996], [0.528, 1.597, 7.933], [0.03, 6.842, 10.896], [1.073, 1.298, 6.403], [1.379, 2.568, 16.23], [4.391, 2.03, 17.622], [9.014, 5.283, 19.343], [2.391, 8.681, 23.166], [0.92, 8.684, 21.772], [2.389, 9.886, 15.053], [8.891, 8.692, 21.565], [2.393, 1.679, 23.165], [9.113, 8.676, 19.42], [1.936, 1.308, 18.3], [10.17, 6.865, 19.978], [1.245, 10.432, 23.586], [9.449, 2.136, 14.877], [2.392, 5.177, 23.163], [10.308, 3.43, 22.05], [1.246, 4.839, 14.756], [7.645, 5.182, 23.15], [3.69, 6.93, 23.536], [5.055, 6.931, 22.06], [3.517, 1.856, 19.436], [3.688, 10.43, 23.541], [2.711, 9.528, 17.716], [4.924, 6.856, 19.964], [7.715, 10.094, 19.077], [8.892, 1.681, 21.568], [9.821, 1.6, 17.866], [0.923, 5.18, 21.767], [5.052, 10.431, 22.062], [3.44, 5.227, 19.486], [9.791, 3.384, 19.838], [4.736, 3.469, 19.964], [10.336, 8.529, 17.883], [3.637, 8.685, 21.58], [7.302, 4.902, 18.316], [3.779, 5.564, 14.436], [7.595, 0.361, 16.347], [5.121, 8.375, 17.89], [6.167, 8.682, 21.766], [5.056, 3.43, 22.059], [0.819, 2.915, 14.251], [6.967, 2.062, 18.74], [6.169, 1.679, 21.773], [2.933, 1.991, 14.441], [10.31, 6.932, 22.048], [3.684, 8.683, 19.238], [8.942, 6.934, 23.518], [6.499, 10.429, 23.584], [7.644, 8.683, 23.151], [8.895, 5.183, 21.565], [6.069, 6.635, 18.333], [1.245, 3.431, 23.586], [8.94, 10.434, 23.528], [3.641, 1.678, 21.579], [4.513, 0.033, 19.795], [3.035, 1.052, 16.334], [1.957, 7.172, 15.943], [7.646, 1.68, 23.156], [10.307, 10.434, 22.053], [3.689, 3.427, 23.535], [0.634, 8.672, 14.713], [8.638, 1.41, 19.446], [6.169, 5.182, 21.765], [6.5, 3.435, 23.581], [1.247, 6.929, 23.581], [2.492, 6.939, 19.016], [8.94, 3.433, 23.521], [0.638, 3.102, 18.022], [3.641, 5.177, 21.579], [6.4, 9.681, 14.997], [0.923, 1.682, 21.771], [6.501, 6.933, 23.579], [10.195, 10.412, 19.947], [0.56, 10.363, 17.88], [9.606, 6.96, 12.196], [0.918, 6.902, 17.789], [5.822, 9.139, 10.882], [4.686, 5.188, 17.922], [8.025, 1.587, 9.92], [2.211, 3.658, 19.251], [6.227, 0.413, 17.913], [8.83, 0.532, 11.514], [10.303, 10.272, 15.791], [8.092, 3.81, 12.798], [5.859, 3.522, 18.262], [7.709, 5.573, 13.621], [5.667, 6.539, 13.907], [3.752, 8.618, 16.157], [2.897, 7.794, 11.891], [9.549, 7.43, 14.724], [7.768, 7.164, 19.185], [3.743, 3.713, 13.656], [2.45, 0.394, 13.325], [8.259, 10.346, 14.142], [10.455, 5.07, 17.901], [5.199, 1.197, 11.163], [7.677, 9.773, 12.413]]}, "structure_after_r2SCAN": {"cell_angstrom": [10.5, 10.5, 29.0], "elements": "O O Si O Si O Si O O O O Si O Si O O Si O O O O O O Si O O O O Si O O O Si Si Si O O Si O O Si O Si O O Si Si O O Si O Si Si O Si Si O O O O O O O O O O O Si O O Si Si O O Hf Hf O O O Hf Hf O O O O Hf Hf O Hf O Hf Hf O O O O O O O Hf Hf O O O O O O O O O Hf Hf O O O Hf Hf O O Hf O Hf O O O O Hf O Hf Hf O Hf Hf O O O O O Hf O Hf O O O Mg O Mg O O Mg O Mg O O Mg Mg O Mg Mg Mg O O Mg Mg O O O Mg", "tags": "000011001110110101010000001100001000010110110011101011110100011001001010111221221112122122212111212211112111122112121222212221112221122212121221111111111111111111111111", "positions_angstrom": [[2.664, 7.051, 7.63], [5.564, 3.476, 8.102], [6.219, 0.589, 7.132], [2.446, 10.055, 9.042], [2.112, 6.158, 14.459], [0.687, 1.255, 12.504], [6.163, 3.412, 6.601], [1.375, 8.033, 5.597], [6.155, 7.373, 15.598], [6.818, 6.716, 10.246], [7.338, 7.823, 13.163], [8.824, 4.387, 7.419], [4.856, 7.055, 12.221], [5.622, 2.759, 11.578], [7.292, 1.156, 8.244], [2.097, 3.689, 12.424], [5.41, 6.345, 6.108], [4.115, 7.254, 9.912], [6.736, 7.254, 5.798], [0.225, 10.374, 10.187], [0.376, 8.959, 7.849], [8.032, 5.595, 8.099], [9.531, 3.603, 8.659], [0.558, 3.048, 8.681], [3.46, 4.846, 8.68], [6.916, 9.828, 6.397], [1.758, 7.231, 13.243], [5.833, 10.06, 13.159], [0.179, 8.973, 6.25], [4.008, 6.889, 5.414], [3.392, 2.081, 8.702], [5.607, 4.732, 5.784], [0.889, 4.025, 11.44], [7.649, 8.38, 6.589], [3.836, 6.4, 8.557], [9.908, 4.815, 6.278], [5.872, 1.86, 6.134], [10.256, 0.17, 11.727], [5.21, 6.528, 7.706], [1.189, 8.002, 10.362], [8.555, 6.752, 13.425], [7.77, 8.082, 8.199], [5.516, 7.48, 10.832], [9.482, 6.955, 9.661], [9.162, 8.438, 5.951], [3.307, 0.58, 8.079], [7.989, 6.814, 9.114], [0.024, 9.333, 12.626], [0.961, 5.516, 10.788], [0.934, 4.253, 6.173], [10.069, 3.776, 12.359], [4.21, 3.451, 8.965], [4.998, 10.17, 11.787], [4.788, 10.102, 15.766], [1.033, 9.32, 9.296], [8.811, 0.698, 15.149], [0.987, 2.714, 5.551], [4.672, 3.554, 10.513], [1.383, 4.032, 7.702], [1.86, 5.415, 5.54], [4.829, 0.07, 7.828], [1.015, 2.982, 10.191], [3.457, 9.726, 11.908], [2.594, 0.757, 6.624], [7.766, 3.491, 6.62], [7.213, 2.877, 11.287], [0.278, 0.039, 5.744], [2.464, 6.873, 6.01], [5.352, 3.287, 13.059], [0.528, 1.597, 7.933], [0.045, 6.844, 10.853], [1.073, 1.298, 6.403], [0.987, 2.522, 15.967], [3.893, 1.84, 17.184], [8.42, 5.252, 18.853], [1.838, 8.628, 22.681], [0.367, 8.63, 21.287], [2.19, 9.848, 14.674], [8.338, 8.639, 21.08], [1.839, 1.626, 22.68], [8.512, 8.605, 18.933], [1.376, 1.313, 18.068], [9.597, 6.829, 19.482], [0.692, 10.379, 23.102], [9.119, 2.172, 14.422], [1.838, 5.124, 22.678], [9.755, 3.377, 21.565], [1.188, 4.824, 14.583], [7.092, 5.129, 22.665], [3.136, 6.876, 23.051], [4.501, 6.878, 21.575], [3.021, 1.843, 19.041], [3.135, 10.377, 23.056], [2.16, 9.603, 17.344], [4.381, 6.832, 19.485], [7.124, 10.036, 18.624], [8.338, 1.628, 21.083], [9.32, 1.597, 17.399], [0.37, 5.126, 21.282], [4.499, 10.378, 21.578], [3.036, 5.265, 18.985], [9.253, 3.333, 19.377], [4.255, 3.439, 19.473], [9.773, 8.52, 17.402], [3.084, 8.632, 21.095], [6.83, 4.81, 17.721], [3.676, 5.664, 14.347], [7.421, 0.398, 16.041], [4.352, 8.151, 17.406], [5.614, 8.629, 21.282], [4.502, 3.377, 21.575], [0.708, 2.922, 13.982], [6.415, 2.021, 18.301], [5.616, 1.626, 21.288], [2.678, 1.987, 14.27], [9.757, 6.878, 21.564], [3.138, 8.554, 18.875], [8.389, 6.881, 23.033], [5.946, 10.376, 23.1], [7.091, 8.629, 22.667], [8.342, 5.13, 21.08], [5.665, 6.591, 17.429], [0.691, 3.378, 23.102], [8.387, 10.381, 23.043], [3.088, 1.625, 21.094], [4.034, -0.029, 19.336], [2.409, 0.989, 16.102], [1.704, 7.238, 15.691], [7.093, 1.627, 22.671], [9.753, 10.381, 21.568], [3.136, 3.373, 23.051], [0.393, 8.711, 14.495], [8.087, 1.354, 18.946], [5.616, 5.129, 21.281], [5.947, 3.381, 23.096], [0.694, 6.875, 23.096], [1.901, 6.903, 18.624], [8.386, 3.38, 23.036], [0.129, 3.122, 17.721], [3.088, 5.124, 21.094], [6.479, 9.394, 14.964], [0.37, 1.629, 21.286], [5.948, 6.88, 23.094], [9.625, 10.348, 19.469], [0.094, 10.315, 17.638], [9.59, 6.785, 12.135], [0.326, 6.861, 17.422], [5.86, 9.102, 10.824], [4.208, 5.138, 17.369], [7.894, 1.588, 9.957], [1.756, 3.68, 18.82], [5.562, 0.374, 17.576], [8.686, 0.466, 11.417], [10.281, 10.473, 15.541], [8.174, 3.497, 12.984], [5.364, 3.498, 17.772], [7.728, 5.358, 13.579], [5.802, 6.308, 13.824], [3.242, 8.696, 15.907], [2.915, 7.768, 11.778], [9.49, 7.289, 14.64], [7.212, 7.096, 18.603], [3.604, 3.753, 13.678], [2.412, 0.434, 13.05], [8.322, 10.077, 14.034], [9.907, 5.028, 17.461], [5.198, 1.173, 11.244], [7.672, 9.556, 12.31]]}, "run_times": ["melt and quench of 2 cells with the learned potential PET-MAD, 64 runs (168 atoms): 2,048 to 5,435 s each on 4 vCPUs (AMD EPYC, Intel Xeon).", "r²SCAN relaxation, 128 runs (168 atoms): 111 to 1,016 s each on 16 vCPUs (AMD EPYC, Intel Xeon).", "HSE06 single point, 4 runs (168 atoms): 385 to 671 s each on 16 vCPUs (AMD EPYC, Intel Xeon)."]}